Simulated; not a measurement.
{"formula": "Sr2Cr3O8", "space_group": "P-1", "property": "refractive index and optical absorption", "method": {"name": "r²SCAN+U by independent particles, moved to HSE06's gap, without excitons, local fields, phonons or spin–orbit coupling", "program": "dft", "known_error": "We have no test on magnets, and in our tests on 54 other crystals with direct gaps over 1.2 eV, it missed the refractive index measured below the gap by 3% on average."}, "notes": ["The onsets share the error of HSE06's gap. In our tests on 44 magnetic insulators of 3d metals, HSE06 missed the measured gap, mostly an edge of absorption, by 0.7 eV on average, and was usually too wide.", "Coordinates of k are in the reciprocal axes of the conventional cell.", "The remaining notes are on the crystal's structure and ground state.", "r²SCAN+U can choose the wrong magnetic order, or give one to a crystal that really has none.", "With a U, an order of the d orbitals can distort a crystal far more than it really does."], "caution": "Some of these results are doubtful; see the notes after them.", "structure": {"cell": {"a": 5.065, "b": 5.984, "c": 6.46, "alpha": 63.52, "beta": 72.38, "gamma": 89.98}, "sites": [["Sr", "2i", 0.1762, 0.7194, 0.5519], ["Cr", "1a", 0, 0, 0], ["Cr", "2i", 0.4895, 0.2609, 0.9973], ["O", "2i", 0.1106, 0.6963, 0.1743], ["O", "2i", 0.1231, 0.121, 0.1923], ["O", "2i", 0.4017, 0.0902, 0.8114], ["O", "2i", 0.4806, 0.5845, 0.796]], "relaxed_in": "r²SCAN+U (U = 1 eV on Cr)", "starting_structure": "a guess, made by putting other elements into a known structure and scaling its cell"}, "values": {"refractive_index_at_long_wavelengths": 2.26, "electronic_permittivity": 5.1, "refractive_index_at_589_nm": 2.66, "refractive_index_at_589_nm_by_polarisation": {"at 15° from c": 2.13, "at 37° from a": 2.54, "at 43° from b": 3.19}, "birefringence_at_long_wavelengths": 0.434, "birefringence_at_589_nm": 1.056, "abbe_number": null, "onset_of_direct_absorption_at_1_per_μm_eV": 2.13, "onset_above_band_gap_eV": 0.0, "onset_of_direct_absorption_at_10_per_μm_eV": 2.38, "direct_absorption_at_589_nm_per_μm": 0, "efficiency_of_an_ideal_solar_cell_0.5_μm_thick_by_direct_absorption_percent": 19.8}, "ground_state": {"method": "r²SCAN+U", "program": "dft", "energy_above_hull_meV_per_atom": 85, "magnetic_order": "ferromagnetic", "kind_of_order_is_decided_in_this_method": false}, "notes_on_the_results": {"notes": ["Every transition is moved up by 1.51 eV, which makes the least direct gap 2.13 eV, as in HSE06. That is also its band gap.", "The transition across r²SCAN+U's least direct gap, at the zone-boundary point k = (0.5, 0, 0), is weak: its Kane energy 2|p|²/m is 0.15 eV, as a mean over polarisations. No transition at that point up to 3.0 eV higher has a mean Kane energy of 1 eV.", "Some polarisation reaches 1 per μm at 2.13 eV, and at 2.39 eV all of them do, a spread of 0.26 eV. The first polarisation lies at 47° from b and the last at 28° from c, 79° apart.", "Up to 9 eV, the mean ε₂, smoothed by 0.1 eV, has peaks of 3.9 at 3.0 eV, 5.2 at 6.4 eV and 5.7 at 7.3 eV.", "The mean index rises by 0.0124 from 656 to 486 nm, for an Abbe number of 134.6, which doesn't count, since the crystal absorbs at or near those wavelengths.", "Sunlight (AM1.5G) offers 11.9 mA/cm² above the band gap of 2.13 eV, of which a film 500 nm thick on a mirror, with no reflection at its front, absorbs 11.7. With only the radiative loss of a perfect absorber with that gap, a film's efficiency would be 19.8%. That is as uncertain as the absorption near the edge.", "The shift exceeds the gap that it corrects, so the strength of the absorption near the edge is uncertain. Where that absorption is strong, the index is uncertain too, even at long wavelengths. In a magnet one shift for all transitions is crude, and those within an ion's own shell, which colour many such crystals, are missing.", "The remaining notes are on the crystal's structure and ground state.", "The crystal's relaxation began in space group C2/m with 13 atoms in the primitive cell, and didn't keep that symmetry.", "The magnetic order is undecided, since the lowest states are too close to rank with confidence.", "The gap depends on the order: in r²SCAN+U and on the same k-points, another state, with opposed spins and no net moment, has a gap that is 0.16 eV wider.", "In our tests on oxides of tetravalent or pentavalent Cr, so narrow a gap in r²SCAN with a U was typically a quarter of HSE06's. So it may be several times too narrow, though the only one that we could set against measurement was too wide."]}, "run_times": {"this_property": ["HSE06 single point with band energies (13 atoms, 48 k-points, bands at 6 k-points, spin-polarised): 63 s on 16 vCPUs (AMD EPYC).", "r²SCAN+U single point with independent-particle optics, 2 runs (13 atoms, 240 k-points, spin-polarised): 50 s (1 k-point for the optics, 42 empty bands) and 19 min (63 empty bands, k·p interpolation between the k-points) on 16 vCPUs (AMD EPYC).", "Together these used 5.5 vCPU-hours."]}}